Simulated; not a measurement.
{"formula": "Pb2VO2F5", "space_group": "P-1", "property": "spin–orbit splittings at the band edges", "method": {"name": "r²SCAN with spin–orbit coupling", "program": "dft", "known_error": "In our tests on 11 semiconductors with no atom heavier than tellurium, r²SCAN's split-off energies were typically 5% under the measured ones (in Carrier and Wei, arXiv:cond-mat/0403409), while its gaps are usually too narrow, and its spin splittings have had only one test against measurement (Sakano et al., arXiv:1205.3005)."}, "notes": ["The bands, and so the gap, were made self-consistent with spin–orbit coupling, with no atom moved.", "The crystal has an inversion, which with time reversal keeps every level twofold, so no band's spins are split.", "Coordinates of k are in the reciprocal axes of the conventional cell.", "The remaining notes are on the crystal's structure and ground state.", "In our tests on thirteen oxides of pentavalent V, the gap in r²SCAN was from 13% narrower than the measured one to 30% wider, and more often wider."], "values": {"r²SCAN_gap_without_the_coupling_eV": 2.8, "r²SCAN_gap_with_the_coupling_eV": 2.77, "valence_top_at": "zone-boundary point k = (0, 0, 0.5)", "conduction_bottom_at": "Γ", "valence_spin_splitting_meV": 0, "valence_spin_splitting_coefficient_α_eV_Å": 0, "conduction_spin_splitting_meV": 0, "conduction_spin_splitting_coefficient_α_eV_Å": 0}, "structure": {"cell": {"a": 5.738, "b": 7.319, "c": 8.232, "alpha": 100.53, "beta": 109.45, "gamma": 109.98}, "sites": [["Pb", "2i", 0.0133, 0.241, 0.3899], ["Pb", "2i", 0.2976, 0.7892, 0.2382], ["V", "2i", 0.3907, 0.3091, 0.0929], ["O", "2i", 0.0855, 0.2336, 0.0904], ["O", "2i", 0.4697, 0.8236, 0.8021], ["F", "2i", 0.1405, 0.5981, 0.4105], ["F", "2i", 0.2678, 0.015, 0.4959], ["F", "2i", 0.2715, 0.149, 0.851], ["F", "2i", 0.2863, 0.5225, 0.9563], ["F", "2i", 0.452, 0.4489, 0.703]], "relaxed_in": "r²SCAN", "starting_structure": "a measured one from the Crystallography Open Database"}, "ground_state": {"method": "r²SCAN", "program": "dft", "energy_above_hull_meV_per_atom": 0, "magnetic_order": "none"}, "notes_on_the_results": {"notes": ["Without the coupling, neither edge is a threefold level that lies clear of the other bands, so no split-off energy is given."]}, "run_times": {"this_property": ["r²SCAN+SOC single point with band energies (20 atoms, 36 k-points, with a search for the band edges over many further k-points): 23 s on 16 vCPUs (AMD EPYC)."]}}